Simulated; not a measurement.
{"formula": "PaOCl2", "space_group": "Pbam", "property": "Bader charges", "method": {"name": "r²SCAN, with Bader's analysis of the density", "program": "our DFT code", "known_error": "In our tests on over 100 crystals, our DFT code's and VASP's mean charges of an element differed by 0.01 e in the median, and by about 0.3 e at most, in perchlorates, where our DFT code's match a calculation with all the electrons."}, "notes": ["Sites are numbered by element in the order of the structure's list, and are given only where an element's atoms differ by 0.05 e or more.", "A Bader charge is not an oxidation state: in a salt it's usually smaller, and in an alloy it also counts how the atoms share the space.", "Our own script averages the atoms' charges, and gives any maximum of the density on a bond between two like atoms of a non-metal or metalloid to those atoms.", "The values leave out spin–orbit coupling.", "The remaining notes are on the crystal's structure and ground state.", "Few compounds of Pa have been made, so a missing competing phase is likelier than usual.", "A partly filled 5f shell has several states in r²SCAN, and a calculation can end in one that is up to 0.1 eV per atom above the lowest, with another gap and another ranking of the magnetic orders.", "r²SCAN puts the filled 5f levels of protactinium too high and the empty ones too low, so the real gap may be much wider than r²SCAN's, as it was by 1.5 to 2 eV in our tests of three dioxides.", "With spin–orbit coupling a gap in r²SCAN is usually too narrow, so it needn't be nearer the real one than the gap without.", "r²SCAN can choose the wrong magnetic order, or give one to a crystal that really has none."], "caution": "The crystal's structure or ground state is in some doubt; see the notes after the results.", "values": {"mean_charges_e": {"Pa": 2.63, "O": -1.27, "Cl": -0.68}, "charges_of_unlike_sites_e": {"Cl1": -0.68, "Cl2": -0.66, "Cl3": -0.69, "Cl4": -0.69, "Cl5": -0.71, "Cl6": -0.66}, "mean_basin_volumes_Å3": {"Pa": 18.1, "O": 12.6, "Cl": 30.7}}, "structure": {"cell": {"a": 15.507, "b": 18.087, "c": 4.01}, "sites": [["Pa", "4g", 0.1672, 0.2521, 0], ["Pa", "4g", 0.2166, 0.0285, 0], ["Pa", "4h", 0.1564, 0.6658, 0.5], ["O", "4g", 0.2379, 0.6509, 0], ["O", "4h", 0.2216, 0.2397, 0.5], ["O", "4h", 0.2281, 0.5581, 0.5], ["Cl", "4g", 0.0649, 0.5852, 0], ["Cl", "4g", 0.0737, 0.119, 0], ["Cl", "4g", 0.1355, 0.783, 0], ["Cl", "4g", 0.1754, 0.4054, 0], ["Cl", "4h", 0.0359, 0.2817, 0.5], ["Cl", "4h", 0.1208, 0.9568, 0.5]], "relaxed_in": "r²SCAN", "starting_structure": "a calculated one from the Materials Project"}, "ground_state": {"method": "r²SCAN", "program": "our DFT code", "energy_above_hull_meV_per_atom": 0, "magnetic_order": "antiferromagnetic"}, "notes_on_the_results": {"notes": ["The remaining notes are on the crystal's structure and ground state.", "The ground state's moments on protactinium are the spins alone, without the orbital moments that spin–orbit coupling brings. The real moments on protactinium, and their order, may be quite different, or they may vanish.", "The ground state's band edges weren't searched for again with spin–orbit coupling, so its gap with that may be too wide."]}, "run_times": {"this_property": ["Our DFT code, r²SCAN single point with Bader charges, with its SCF unconverged (48 atoms, 40 k-points, spin-polarised): 19 min on 16 vCPUs (AMD EPYC).", "Our DFT code, r²SCAN single point with Bader charges (48 atoms, 40 k-points, spin-polarised): 39 min on 32 vCPUs (AMD EPYC).", "Together these used 26 vCPU-hours."]}}